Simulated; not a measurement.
{"formula": "UHBr6", "space_group": "P-1", "property": "altermagnetism and spin splitting", "method": {"name": "r²SCAN+rVV10", "program": "dft", "known_error": "Its classing of a given order agreed with a second analysis for all 137 antiferromagnets in our tests, so it is as sure as the calculated order and structure."}, "notes": ["The values leave out spin–orbit coupling.", "The remaining notes are on the crystal's structure and ground state.", "A partly filled 5f shell has several states in r²SCAN, and a calculation can end in one that is up to 0.1 eV per atom above the lowest, with another gap and another ranking of the magnetic orders.", "The moments on uranium are the spins alone, without the orbital moment, which opposes the spin and is usually as large or larger. The real moments on uranium, and their order, may be quite different, or they may vanish.", "r²SCAN puts the filled 5f levels of uranium too high and the empty ones too low, so the real gap may be much wider than r²SCAN's, as it was by 1.5 to 2 eV in our tests of three dioxides.", "With spin–orbit coupling a gap in r²SCAN+rVV10 is usually too narrow, so it needn't be nearer the real one than the gap without.", "r²SCAN+rVV10 can choose the wrong magnetic order, or give one to a crystal that really has none."], "caution": "The crystal's structure or ground state is in some doubt; see the notes after the results.", "structure": {"cell": {"a": 6.845, "b": 7.243, "c": 6.737, "alpha": 64.06, "beta": 59.81, "gamma": 61.58}, "sites": [["U", "1a", 0, 0, 0], ["H", "1c", 0, 0.5, 0], ["Br", "2i", 0.0911, 0.7542, 0.3901], ["Br", "2i", 0.2319, 0.2743, 0.9221], ["Br", "2i", 0.4094, 0.7567, 0.751]], "relaxed_in": "r²SCAN+rVV10", "starting_structure": "a calculated one from the Alexandria database"}, "values": {"is_altermagnet": false, "largest_spin_moment_within_a_sphere_μB": 1.19}, "ground_state": {"method": "r²SCAN+rVV10", "program": "dft", "energy_above_hull_meV_per_atom": 8, "magnetic_order": "antiferromagnetic"}, "notes_on_the_results": {"notes": ["In the calculated order, spins are parallel out to 6.85 Å, and opposed in all of the U–U pairs at 7.22 Å and in all at 7.24 Å. The real crystal's pattern can be another.", "It isn't an altermagnet, since a translation takes one spin's atoms to the other's, which makes the two spins' bands the same at every k-point. None of the orders that were searched is one.", "The remaining notes are on the crystal's structure and ground state.", "The crystal's relaxation moved far from the starting structure."]}}